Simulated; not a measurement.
{"formula": "NaHoGeO4", "space_group": "Pnma", "property": "band gap", "method": {"name": "HSE06, without phonons or spin–orbit coupling", "program": "our DFT code"}, "notes": ["Real 4f levels can lie within the gap, and absorb light below it.", "Coordinates of k are in the reciprocal axes of the conventional cell.", "The remaining notes are on the crystal's structure and ground state.", "Ho is calculated as trivalent, with its 4f electrons held in the core, so their moment and levels are left out. Its PAW file is pslibrary's, regenerated with an added f projector that was set by agreement with VASP."], "structure": {"cell": {"a": 11.363, "b": 6.406, "c": 5.252}, "sites": [["Na", "4a", 0, 0, 0], ["Ho", "4c", 0.2229, 0.25, 0.4959], ["Ge", "4c", 0.403, 0.25, 0.0552], ["O", "4c", 0.046, 0.25, 0.3247], ["O", "4c", 0.3897, 0.25, 0.7276], ["O", "8d", 0.1738, 0.5416, 0.7089]], "relaxed_in": "r²SCAN", "starting_structure": "a measured one from the Crystallography Open Database"}, "values": {"band_gap_eV": 5.51, "gap_type": "indirect", "valence_top_at": "zone-boundary point k = (0.5, 0, 0.5)", "conduction_bottom_at": "Γ", "least_direct_gap_eV": 5.65, "least_direct_gap_at": "Γ"}, "ground_state": {"method": "r²SCAN", "program": "our DFT code", "energy_above_hull_meV_per_atom": 0, "band_gap_eV": 4.38, "magnetic_order_without_4f_moments": "none"}, "notes_on_the_results": {"on_the_method": {"known_error": "In our tests on crystals other than halides to which it gave 4 to 6 eV, HSE06 missed 14 measured band gaps by 0.4 eV on average, nearly always too narrow, and 28 edges of absorption by as much, either way."}}, "run_times": {"this_property": ["Our DFT code, HSE06 single point with band energies (28 atoms, 18 k-points, bands at 6 k-points): 3.5 min on 16 vCPUs (AMD EPYC)."]}}